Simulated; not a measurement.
{"formula": "KCr3(SO4)2(OH)6", "space_group": "R-3m", "property": "a calculation that gave no result", "of": {"calculation": "magnetocrystalline anisotropy", "settings": {"functional": "r2SCAN", "self-consistent": false}}, "method": {"name": "magnetocrystalline anisotropy, for the crystal as relaxed in r²SCAN+U (U = 1 eV on Cr)", "program": "dft"}, "notes": ["The remaining notes are on the crystal's structure and ground state.", "In our tests on oxides, the gap in r²SCAN with a U missed measured ones by 0.5 eV on average, and was about as often too wide as too narrow.", "r²SCAN+U can choose the wrong magnetic order, or give one to a crystal that really has none."], "caution": "The crystal's structure or ground state is in some doubt; see the notes after the results.", "structure": {"cell": {"a": 7.244, "c": 17.184}, "sites": [["K", "3a", 0, 0, 0], ["Cr", "9d", 0.5, 0, 0.5], ["H", "18h", 0.1358, 0.8642, 0.5557], ["S", "6c", 0, 0, 0.3055], ["O", "6c", 0, 0, 0.3904], ["O", "18h", 0.1119, 0.8881, 0.7232], ["O", "18h", 0.1277, 0.8723, 0.1354]], "relaxed_in": "r²SCAN+U (U = 1 eV on Cr)", "starting_structure": "a calculated one from the Materials Project"}, "ground_state": {"method": "r²SCAN+U", "program": "dft", "energy_above_hull_meV_per_atom": 0, "magnetic_order": "ferrimagnetic", "kind_of_order_is_decided_in_this_method": false}, "notes_on_the_results": {"notes": ["The anisotropy is not settled, since the spins' response to spin–orbit coupling comes out unstable. An unstable response may be the method's fault, or the calculated collinear order may be no minimum.", "The remaining notes are on the crystal's structure and ground state.", "The magnetic order is undecided, since the lowest states are too close to rank with confidence.", "The gap depends on the order: in r²SCAN+U and on the same k-points, another state, with opposed spins and no net moment, has a gap that is 0.29 eV wider."]}, "run_times": {"this_calculation": ["r²SCAN single point with force-theorem magnetic anisotropy, stopped by an error, 3 runs (26 atoms, 50 k-points, spin-polarised): 32 to 43 s each on 16 vCPUs (AMD EPYC), summing to 1.9 min."]}}